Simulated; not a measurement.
{"formula": "F", "space_group": "Cmce", "property": "refractive index and optical absorption", "method": {"name": "r²SCAN+rVV10 by independent particles, moved to HSE06's gap, without excitons, local fields, phonons or spin–orbit coupling", "program": "dft", "known_error": "In our tests on three crystals of molecules or rare-gas atoms the refractive index was 6 to 9% too high, partly because their relaxed cells are denser than the measured ones."}, "notes": ["The onsets rest on HSE06's gap, which is too narrow in such crystals, and leave out excitons, which lower a real edge and so take back much of that error, or reverse it. In our two tests, that gap lay 0.3 and 0.4 eV above the measured edge of absorption.", "The remaining notes are on the crystal's structure and ground state.", "In a crystal of molecules, the gap in r²SCAN+rVV10 was typically 35 to 45% narrower than by G₀W₀ in our tests."], "values": {"refractive_index_at_long_wavelengths": 1.39, "electronic_permittivity": 1.94, "refractive_index_at_589_nm": 1.4, "refractive_index_at_589_nm_by_polarisation": {"along a": 1.24, "along b": 1.35, "along c": 1.6}, "birefringence_at_long_wavelengths": 0.348, "birefringence_at_589_nm": 0.362, "abbe_number": 62, "onset_of_direct_absorption_at_1_per_μm_eV": 6.29, "onset_above_band_gap_eV": 0.1, "onset_of_direct_absorption_at_10_per_μm_eV": 6.66, "direct_absorption_at_589_nm_per_μm": 0, "efficiency_of_an_ideal_solar_cell_0.5_μm_thick_by_direct_absorption_percent": 0.0}, "structure": {"cell": {"a": 4.928, "b": 3.247, "c": 6.503}, "sites": [["F", "8f", 0, 0.0958, 0.0965]], "relaxed_in": "r²SCAN+rVV10", "starting_structure": "a calculated one from the Materials Project"}, "ground_state": {"method": "r²SCAN+rVV10", "program": "dft", "energy_above_hull_meV_per_atom": 0, "magnetic_order": "none"}, "notes_on_the_results": {"notes": ["Every transition is moved up by 2.37 eV, which makes the least direct gap 6.19 eV, as in HSE06. That is also its band gap.", "The transition across r²SCAN+rVV10's least direct gap, at Γ, is weak: its Kane energy 2|p|²/m is 0.06 eV, as a mean over polarisations (0.18 along a, 0.00 along b and 0.00 along c). That is summed over the 2 transitions within about 0.03 eV of the lowest. No transition at that point up to 3.0 eV higher has a mean Kane energy of 1 eV.", "Some polarisation reaches 1 per μm at 6.21 eV, and at 6.50 eV all of them do, a spread of 0.29 eV. By axis, it is first reached at 6.21 eV along a, 6.34 eV along b and 6.50 eV along c.", "Up to 13 eV, the mean ε₂, smoothed by 0.1 eV, has peaks of 1.6 at 7.3 eV and 0.63 at 11.2 eV.", "The remaining notes are on the crystal's structure and ground state.", "The crystal's relaxation began in space group C2/c with 4 atoms in the primitive cell, and ended within 0.03 Å of the higher symmetry of space group Cmce."]}, "run_times": {"this_property": ["HSE06 single point with band energies (4 atoms, 147 k-points, bands at 5 k-points): 4 s on 16 vCPUs (AMD EPYC).", "r²SCAN+rVV10 single point with independent-particle optics (4 atoms, 288 k-points, 144-point k-mesh for the optics, 27 bands, k·p interpolation between the k-points): 14 s on 4 vCPUs (Intel Xeon).", "r²SCAN+rVV10 single point with independent-particle optics (4 atoms, 288 k-points, 1 k-point for the optics, 8 empty bands): 5 s on 4 vCPUs (Intel Xeon).", "Together these used 2.3 vCPU-minutes."]}}